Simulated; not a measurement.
{"material": "amorphous SiO₂/largely crystalline HfO₂ with an oxide layer of 50% Ge and 50% Ho", "family": "dipole layers between amorphous silica and largely crystalline hafnia", "design": {"dopant": "Ho", "codopant": "Ge", "share": 50}, "added_cations_1e14_per_cm2": {"Ge": 3.63, "Ho": 3.63}, "method": "Learned potentials made this structure. NEP89 quenched the two films, and PET-MAD relaxed them, and then, with every mass set to 25 u, melted the middle of the stack at 5000 K, held it at 3200 K for 4.5 ps, cooled it to 1400 K in 9 ps and then to 100 K, and relaxed it. r²SCAN in our DFT code at 500 eV (PAW, Γ point, dipole correction) then relaxed it for up to 12 steps, towards 0.12 eV/Å. Atoms tagged 0 stayed where the potentials put them, and those tagged 2 moved as one body. The undoped stacks' and crystalline oxides' values were calculated beforehand in our DFT code, with the same PAW files. A threshold shift is the vacuum step of a blank, which is the same stack with a layer of HfO₂, less this stack's. The learned potential is poor for open 4f shells, so it melted Y in place of Ho, and only the DFT relaxation tells the two apart. There Ho is trivalent, with its 4f electrons held in the core, so their levels are left out of the gap.", "check_against_measurements": "This method missed its check: for six elements, differences between mean shifts were 0.32 V off, where 0.25 was allowed and predicting no change gives 0.44. That supports a large change's direction, and not its size. The other quantities are unchecked. No measured shift was compared for Ge. No measured shift was compared for Ho.", "limits": "There is no silicon channel, gate metal or fixed charge, and the layer was put at the interface by hand. The potentials have no explicit long-range electrostatics. PET-MAD's energies favour large dipoles more than r²SCAN's do, so it probably exaggerates differences between layers. The slab's free faces can set its gap. The melt's height is fixed by an assumed volume for each oxide, which the added thickness mostly repeats.", "note": "This is one small glass. Its step scatters from glass to glass by 0.6 to 1.2 V, depending on the layer, so only the mean of many is a prediction. A state's shares are as our DFT code divides it among the atoms, and another division would give other shares.", "caution": "Some of these results are doubtful; see the notes after them.", "zero_of_the_shifts": "The blank only adds HfO₂ to HfO₂, which should shift nothing, yet its vacuum step lies 0.26 ± 0.05 V from that of the stack with no layer, for an unknown cause. So the zero of these shifts is unsure by about that much, and those from the blank were mostly more negative than the measured ones. This layer's mean shift is negative from the blank and positive from the stack with no layer, so the calculation doesn't show which way it moves a threshold.", "threshold_shift_of_all_cells_V": {"mean": -0.225, "standard_error": 0.069, "cells": 126, "mean_from_the_stack_with_no_layer": 0.033}, "r2SCAN": {"vacuum_step_hafnia_less_silica_eV": -0.877, "slab_gap_eV": 3.581, "highest_filled_state_shares": {"Si": 0.0, "O": 0.95, "Hf": 0.05, "Ho": 0.0, "Ge": 0.0}, "lowest_empty_state_shares": {"Si": 0.02, "O": 0.52, "Hf": 0.27, "Ho": 0.03, "Ge": 0.15}, "threshold_shift_V": -0.976, "largest_force_left_eV_per_angstrom": 0.077, "dopants": {"Ge": {"effective_coordination_number": 3.97, "oxygen_bond_angstrom": 1.751, "share_of_its_oxygens_on_Si": 0.53, "share_of_its_oxygens_on_Hf": 0.33}, "Ho": {"effective_coordination_number": 5.64, "oxygen_bond_angstrom": 2.3, "share_of_its_oxygens_on_Si": 0.48, "share_of_its_oxygens_on_Hf": 0.62}}, "Si_O_Si_bridges": 38, "oxygens_on_one_Si": 20, "O_O_bonds": 0}, "structure_from_the_learned_potentials": {"cell_angstrom": [10.5, 10.5, 29.0], "elements": "Si Si Si O O O O O Si O O O O O O O O O Si O Si O O O Si O O O O O Si O Si O O Si Si O Si Si Si O O O Si O O O Si O O Si O Si Si O O O O O O O O Si O O O Si Si O Si Si Hf O O Hf Hf O Hf O O O O O O Hf O Hf O Hf Hf O O Hf Hf O O O O Hf O O Hf O O O O Hf Hf Hf O Hf O O O O O Hf O O O O O Hf O Hf Hf O Hf O O O Hf O Hf O O O O O Hf O O O O Ho O Ge O Ho O Ge Ge O O O O O O O Ge Ho Ho O O O", "tags": "1010001100100101101101001010101101011000111101100110110100011001010110001221222122211212222212121222111211211122111121211121212211112222212111211111111111111111111111", "positions_angstrom": [[5.358, 9.286, 10.628], [5.356, 6.507, 5.801], [5.523, 1.551, 9.136], [4.18, 5.397, 5.64], [1.628, 4.806, 5.568], [1.114, 8.47, 7.735], [3.72, 3.193, 17.69], [7.429, 1.394, 15.872], [8.049, 5.33, 6.013], [6.78, 2.412, 8.466], [2.99, 2.056, 12.454], [6.089, 2.103, 5.949], [2.906, 4.525, 7.864], [4.744, 2.433, 10.246], [0.042, 10.028, 5.936], [6.903, 3.991, 10.634], [4.901, 4.061, 12.595], [6.75, 5.894, 5.208], [3.028, 5.554, 9.077], [6.1, 8.834, 11.995], [1.043, 8.726, 6.143], [5.624, 8.048, 9.626], [2.514, 9.02, 5.584], [9.442, 9.755, 8.269], [0.047, 1.741, 9.559], [4.476, 9.098, 7.487], [3.732, 9.384, 10.773], [7.927, 3.803, 6.521], [1.902, 9.556, 12.583], [8.487, 1.21, 6.718], [8.491, 3.866, 10.447], [1.283, 2.534, 10.358], [0.017, 8.71, 8.893], [9.086, 4.032, 11.932], [3.513, 2.834, 5.927], [1.645, 2.836, 11.931], [9.026, 1.382, 16.299], [0.571, 7.324, 5.482], [4.574, 1.642, 6.3], [4.758, 7.742, 8.321], [10.183, 9.126, 15.908], [10.206, 0.536, 10.596], [5.9, 0.163, 9.932], [8.483, 9.014, 13.048], [0.358, 5.767, 5.921], [9.185, 2.644, 9.631], [1.074, 8.87, 10.194], [5.62, 6.753, 7.384], [9.351, 6.058, 8.447], [1.64, 5.566, 9.905], [8.928, 5.124, 9.613], [4.083, 9.208, 5.906], [4.295, 5.206, 10.056], [1.525, 5.897, 11.489], [9.804, 0.37, 7.14], [9.634, 7.434, 9.239], [4.896, 7.964, 5.182], [0.142, 5.61, 7.542], [4.504, 1.344, 7.905], [7.395, 6.798, 13.702], [1.85, 4.44, 12.207], [0.369, 1.413, 7.845], [4.37, 0.25, 5.482], [7.078, 1.999, 14.382], [9.456, 5.36, 5.186], [2.594, 7.158, 11.682], [3.315, 7.041, 8.487], [2.327, 8.705, 11.21], [6.986, 8.364, 13.284], [8.207, 6.273, 7.333], [3.06, 4.377, 6.241], [7.349, 2.369, 6.93], [4.566, 6.303, 19.604], [9.812, 5.221, 23.762], [6.316, 8.028, 23.817], [5.519, 9.759, 18.716], [1.066, 9.179, 23.386], [9.814, 10.471, 23.763], [8.063, 3.928, 23.391], [0.459, 2.284, 12.953], [1.064, 7.709, 21.996], [1.062, 5.185, 21.804], [2.813, 5.221, 23.758], [8.616, 5.272, 17.396], [0.538, 8.874, 14.507], [2.814, 1.345, 22.288], [2.725, 1.862, 20.034], [8.066, 9.178, 23.391], [6.311, 2.778, 23.818], [6.313, 1.342, 22.293], [1.064, 3.929, 23.386], [8.062, 2.457, 22.004], [4.747, 0.94, 17.899], [2.815, 6.595, 22.288], [9.402, 3.454, 13.726], [4.572, 10.434, 21.805], [3.857, 6.228, 17.736], [2.815, 8.031, 23.813], [4.569, 5.185, 21.806], [4.564, 3.929, 23.388], [6.186, 4.414, 16.939], [2.616, 6.365, 20.146], [1.022, 1.579, 18.883], [8.065, 7.708, 22.002], [2.725, 0.336, 14.965], [9.656, 2.791, 15.777], [8.063, 5.182, 21.808], [0.858, 5.487, 19.705], [3.994, 4.724, 16.367], [7.124, 4.613, 18.742], [4.567, 7.709, 22.0], [9.812, 1.343, 22.291], [9.489, 5.176, 14.855], [5.195, 6.138, 15.273], [4.807, 8.97, 16.933], [6.579, 6.407, 19.774], [8.063, 10.433, 21.808], [3.119, 1.433, 16.604], [6.313, 5.219, 23.765], [9.998, 1.197, 20.195], [1.35, 2.337, 16.976], [4.3, 8.352, 19.34], [1.062, 10.434, 21.804], [7.349, 5.46, 15.633], [9.817, 8.03, 23.814], [4.548, 2.373, 19.406], [4.568, 9.179, 23.389], [1.062, 2.458, 21.997], [8.15, 0.934, 19.529], [0.369, 8.859, 17.333], [7.725, 2.827, 19.077], [5.227, 4.24, 19.474], [6.315, 6.592, 22.292], [4.565, 2.459, 21.998], [9.813, 6.594, 22.29], [6.314, 10.469, 23.767], [2.815, 10.471, 23.756], [8.382, 1.613, 13.448], [2.812, 2.781, 23.812], [0.664, 6.16, 17.808], [0.381, 4.297, 16.81], [2.209, 0.148, 17.942], [9.814, 2.78, 23.815], [9.79, 6.583, 20.064], [7.515, 9.623, 18.703], [2.613, 8.245, 17.555], [7.326, 3.639, 14.439], [2.304, 9.292, 14.318], [0.527, 3.687, 18.859], [9.612, 7.107, 13.719], [2.033, 4.802, 15.94], [4.307, 2.642, 13.44], [5.206, 3.983, 10.87], [0.159, 6.447, 12.06], [9.101, 7.949, 15.821], [6.088, 1.037, 20.062], [2.955, 8.049, 15.312], [9.703, 0.133, 15.497], [3.919, 2.959, 15.115], [9.388, 1.111, 17.836], [5.561, 7.811, 15.857], [9.964, 0.163, 12.639], [9.01, 7.426, 18.06], [6.926, 7.158, 16.809], [5.689, 1.548, 13.697], [6.079, 8.863, 14.548]]}, "structure_after_r2SCAN": {"cell_angstrom": [10.5, 10.5, 29.0], "elements": "Si Si Si O O O O O Si O O O O O O O O O Si O Si O O O Si O O O O O Si O Si O O Si Si O Si Si Si O O O Si O O O Si O O Si O Si Si O O O O O O O O Si O O O Si Si O Si Si Hf O O Hf Hf O Hf O O O O O O Hf O Hf O Hf Hf O O Hf Hf O O O O Hf O O Hf O O O O Hf Hf Hf O Hf O O O O O Hf O O O O O Hf O Hf Hf O Hf O O O Hf O Hf O O O O O Hf O O O O Ho O Ge O Ho O Ge Ge O O O O O O O Ge Ho Ho O O O", "tags": "1010001100100101101101001010101101011000111101100110110100011001010110001221222122211212222212121222111211211122111121211121212211112222212111211111111111111111111111", "positions_angstrom": [[5.307, 9.341, 10.575], [5.356, 6.507, 5.801], [5.512, 1.579, 9.132], [4.18, 5.397, 5.64], [1.628, 4.806, 5.568], [1.114, 8.47, 7.735], [3.426, 3.48, 17.497], [7.238, 1.557, 15.658], [8.049, 5.33, 6.013], [6.78, 2.412, 8.466], [2.892, 2.116, 12.351], [6.089, 2.103, 5.949], [2.906, 4.525, 7.864], [4.708, 2.476, 10.207], [0.042, 10.028, 5.936], [6.924, 3.8, 10.836], [4.745, 4.201, 12.513], [6.75, 5.894, 5.208], [3.052, 5.557, 9.073], [5.992, 8.927, 11.962], [1.043, 8.726, 6.143], [5.614, 8.074, 9.622], [2.514, 9.02, 5.584], [9.442, 9.755, 8.269], [0.035, 1.784, 9.532], [4.476, 9.098, 7.487], [3.683, 9.454, 10.668], [7.927, 3.803, 6.521], [1.873, 9.632, 12.508], [8.487, 1.21, 6.718], [8.473, 3.883, 10.404], [1.232, 2.629, 10.316], [0.017, 8.71, 8.893], [9.225, 4.192, 11.787], [3.513, 2.834, 5.927], [1.55, 2.923, 11.895], [8.814, 1.559, 16.11], [0.571, 7.324, 5.482], [4.574, 1.642, 6.3], [4.758, 7.742, 8.321], [9.985, 9.333, 15.758], [10.177, 0.614, 10.594], [5.906, 0.202, 9.912], [8.386, 9.16, 12.96], [0.358, 5.767, 5.921], [9.188, 2.708, 9.551], [1.044, 8.919, 10.177], [5.62, 6.753, 7.384], [9.351, 6.058, 8.447], [1.678, 5.575, 9.922], [8.65, 5.167, 9.518], [4.083, 9.208, 5.906], [4.393, 5.245, 9.96], [1.528, 5.975, 11.493], [9.804, 0.37, 7.14], [9.667, 7.412, 9.254], [4.896, 7.964, 5.182], [0.142, 5.61, 7.542], [4.504, 1.344, 7.905], [7.295, 6.954, 13.624], [1.793, 4.514, 12.222], [0.369, 1.413, 7.845], [4.37, 0.25, 5.482], [6.943, 2.198, 14.176], [9.456, 5.36, 5.186], [2.616, 7.223, 11.645], [3.315, 7.041, 8.487], [2.307, 8.763, 11.171], [6.893, 8.524, 13.242], [8.207, 6.273, 7.333], [3.06, 4.377, 6.241], [7.349, 2.369, 6.93], [4.202, 6.537, 19.425], [9.408, 5.538, 23.511], [5.911, 8.345, 23.567], [5.154, 10.026, 18.6], [0.661, 9.496, 23.136], [9.41, 10.788, 23.512], [7.658, 4.245, 23.14], [0.371, 2.382, 12.929], [0.66, 8.026, 21.745], [0.658, 5.502, 21.553], [2.408, 5.538, 23.507], [8.33, 5.538, 17.215], [0.397, 9.046, 14.395], [2.41, 1.662, 22.037], [2.365, 2.168, 19.809], [7.662, 9.495, 23.14], [5.906, 3.095, 23.568], [5.909, 1.659, 22.042], [0.659, 4.246, 23.135], [7.657, 2.774, 21.754], [4.392, 1.195, 17.753], [2.41, 6.912, 22.037], [9.311, 3.628, 13.61], [4.168, 10.751, 21.554], [3.574, 6.47, 17.531], [2.41, 8.348, 23.562], [4.165, 5.502, 21.555], [4.16, 4.246, 23.137], [5.915, 4.648, 16.752], [2.223, 6.665, 19.888], [0.668, 1.837, 18.677], [7.66, 8.025, 21.751], [2.54, 0.512, 14.837], [9.429, 2.977, 15.635], [7.659, 5.499, 21.557], [0.474, 5.757, 19.465], [3.732, 4.983, 16.161], [6.824, 4.905, 18.572], [4.162, 8.026, 21.749], [9.407, 1.66, 22.04], [9.416, 5.35, 14.742], [4.99, 6.391, 15.1], [4.57, 9.219, 16.803], [6.189, 6.736, 19.597], [7.659, 10.75, 21.557], [2.821, 1.683, 16.45], [5.909, 5.536, 23.514], [9.61, 1.532, 19.978], [1.081, 2.609, 16.8], [3.894, 8.615, 19.146], [0.658, 10.751, 21.553], [7.113, 5.664, 15.483], [9.413, 8.348, 23.563], [4.201, 2.669, 19.213], [4.163, 9.496, 23.138], [0.657, 2.775, 21.746], [7.79, 1.207, 19.306], [0.082, 9.092, 17.22], [7.404, 3.102, 18.814], [4.93, 4.52, 19.278], [5.911, 6.91, 22.041], [4.16, 2.776, 21.748], [9.409, 6.911, 22.039], [5.91, 10.786, 23.516], [2.411, 10.788, 23.506], [8.259, 1.808, 13.259], [2.408, 3.098, 23.561], [0.39, 6.42, 17.566], [0.135, 4.587, 16.575], [1.874, 0.396, 17.76], [9.41, 3.098, 23.564], [9.384, 6.836, 19.804], [7.144, 9.881, 18.524], [2.33, 8.475, 17.465], [7.201, 3.834, 14.252], [2.182, 9.441, 14.24], [0.178, 3.956, 18.642], [9.516, 7.262, 13.62], [1.794, 5.039, 15.679], [4.156, 2.771, 13.34], [5.212, 4.006, 10.842], [0.174, 6.581, 12.041], [8.893, 8.169, 15.638], [5.742, 1.354, 19.859], [2.801, 8.206, 15.248], [9.547, 0.342, 15.287], [3.728, 3.139, 14.979], [9.104, 1.262, 17.647], [5.324, 8.046, 15.75], [9.85, 0.305, 12.639], [8.661, 7.726, 17.857], [6.691, 7.376, 16.686], [5.556, 1.711, 13.525], [5.992, 9.066, 14.482]]}, "notes_on_the_results": {"known_limit": "Where our DFT code holds a lanthanide's 4f shell in the core, it uses pslibrary's PAW files with an added f projector. That projector was set by agreement with VASP, so a repeat in VASP isn't wholly independent. "}, "run_times": ["melt and quench of 2 cells with the learned potential PET-MAD, 64 runs (166 atoms): 2,345 to 5,804 s each on 4 vCPUs (AMD EPYC, Intel Xeon).", "r²SCAN relaxation in our DFT code, 127 runs (166 atoms): 104 to 1,293 s each on 16 vCPUs (AMD EPYC, Intel Xeon).", "HSE06 single point in our DFT code, 4 runs (166 atoms): 643 to 992 s each on 16 vCPUs (AMD EPYC)."]}